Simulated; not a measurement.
{"step": "SiH3CH3* → CH3* + SiH3*", "covered_by": "O*, 16 in the cell, or 12.9 a nm²", "face": "tetragonal WSi₂(112)", "about": "Part of a network of reactions for the thermal atomic layer deposition of WSi2 on itself. The slab was cut from the crystal at rev-vdW-DF2's lattice (a = 3.226, c = 7.858 Å), and is 8.4 Å thick, with its lowest 57% of atoms held and Si outermost. In rev-vdW-DF2 it had the lowest surface energy of 19 endings of 9 low-index faces that aren't polar, each in its smallest cell, at chemical potentials midway between those of the film's equilibria with its two neighbouring solids. In rev-vdW-DF2's tests of this slab with Cl, CO and an adatom, a finer k-mesh than the energies' moved an energy of adsorption by up to 0.005 eV (0.3%), a wider cell (where the site was the same) by 0.04 eV (2.4%), and more held layers by 0.09 eV (5.5%), where the percentages are of those energies' mean size. Its outer atoms shift off their symmetric places, in patterns that lie within 0.02 eV a cell of one another. The film is taken to be this form of the crystal, though it may grow in another, or be amorphous.", "method": "Plane-wave PAW DFT in our DFT code. rev-vdW-DF2 made the structures and vibrations, from starts that learned potentials proposed, and r²SCAN+rVV10, optB88-vdW and RPBE are single points on those structures. optB88-vdW is close kin to rev-vdW-DF2, so their agreement shows little. RPBE has no dispersion, so it binds large fragments too weakly, to the slab and to each other. A star marks what is adsorbed. Energies are electronic, with no zero-point energy unless they say so. PET-MAD ran with D3 dispersion. The slab is W24Si60, with its lowest 48 atoms held, in a cell of 1.24 nm² by 27.5 Å, with a dipole correction. Its k-mesh is 2×2 shifted for structures and 3×3 for energies, which are extrapolated from a Gaussian smearing of 0.2 eV. Each energy had a search for lower electronic states. rev-vdW-DF2's also tested for a magnet, and the other methods have spin only where it found one. In a bond or a structure the slab's atoms are marked (s) and the layer's (l), and z is from the slab's highest atom under the layer alone. Atoms count as bonded within 1.22 times the sum of their covalent radii plus 0.1 Å, and hollows of different stacking aren't told apart. Wavenumbers are with the slab held still, so by the reduced mass the stretch of a bond to one of its atoms is too low, by up to about half where that atom is much the lighter. The layer is held still too, so the stretch of a heavy atom's bond to one of its light atoms can be several times too low. The layer's copies are spectators, and whatever the equation names is added to them. Every structure has that same count, which stay whole on the slab but are arranged anew, and its energy is taken against the layer alone, as its own search arranged it, which needn't be the lowest way. What is added can squeeze the spectators into the rest of a small cell, which can cost more than on a wide face at this coverage. Only a metal atom that is added, bare or in a complex, may bond to spectators, and not if one of its ligands is their like. Any other bond to one counts as another species, and so as another step. Whether such a layer would form, or last at a process's temperature, isn't tested here. Each reactant and product is at its lowest found, in a cell of its own with the whole layer. But SiH3CH3* was sought by landing the free molecule, so a lower form may lie behind a barrier. A path may pass through such a form, and the values still count from the given one.", "the_layer_alone_in_rev-vdW-DF2": {"copies_by_their_bonds": {"O to 2 Si": 12, "O to 2 Si and 1 W": 3, "O to 1 Si and 1 W": 1}, "copies_under_a_slab_atom": 3, "it_rebuilds_the_face": "It moves atoms of the slab by up to about 1.7 Å."}, "search": "The learned potential PET-MAD began 18 scans and 40 guesses with the bonds half made, tried tops in 112 further arrangements of the spectators, and refined the lowest. DFT tried 1 of its lowest paths, and a lower one may exist. Moves between sites, of the spectators too, are taken to be faster than the step.", "known_errors": ["Against 15 barriers of small molecules on Ru, Rh, Ir and NiAl, derived from measurements (three are those of functionals that match molecular beams, one of them RPBE), the mean absolute error was 0.41 eV (46% of the mean size) in rev-vdW-DF2, 0.50 (55%) in r²SCAN+rVV10, 0.35 (39%) in optB88-vdW and 0.16 (18%) in RPBE. On average rev-vdW-DF2 put the 7 from the gas 0.56 eV (77%) too low, the 5 splittings on the surface 0.29 eV (31%) too low and the 3 recombinations 0.28 eV (22%) too high. In rev-vdW-DF2, 29 differences between them of over 0.2 eV (0.87 on average) were 58% off, and 86% had the right sign. So rev-vdW-DF2 missed our pass mark (0.2 eV and 25%, with differences under 50% off and 85% right in sign). RPBE met it. Trends between faces are barely tested. No measured case had a halogen, a precursor or a large ligand, or was on Mo or a silicide.", "That check is of clean faces. Among spectators only two values were checked, water's binding among O on Ru and CO's barrier to burning among O on Rh (with 0.44 of a layer, against the measured 0.5), and the mean absolute error was 0.18 eV (20% of the mean size) in rev-vdW-DF2, 0.33 (37%) in r²SCAN+rVV10, 0.18 (21%) in optB88-vdW and 0.27 (30%) in RPBE. These are too few for a pass.", "A lower arrangement may exist. A fragment that is no step's reactant has seldom had such a start.", "Of 161 random states and tops on covered faces, a search twice as long from another seed found one lower by over 0.1 eV for 29 (18%), by 1.12 eV at most, and only a higher one for 25. It found one for 1 of the 2 that had none.", "In 14 random cases with no spin in the narrower cells, VASP's r²SCAN+rVV10 gave the saddles' heights over their two ends within 0.008 eV of this program's on average (1.0% of their mean size), and 0.04 eV at worst."], "outcome": "The top is a saddle that was converged on DFT's forces, with a negative curvature along its mode. DFT relaxations from its two sides gave the structures before and after it. Those could stop at 0.05 eV/Å, so either may be a shelf and no true minimum.", "top_above_the_reactants_eV": {"covered": {"rev-vdW-DF2": 3.51, "r²SCAN+rVV10": 3.42, "optB88-vdW": 3.5, "RPBE": 3.81, "range": "0.39 eV, 11% of their mean size (0.09 eV without RPBE)"}, "clean": {"rev-vdW-DF2": 1.21, "r²SCAN+rVV10": 1.19, "optB88-vdW": 1.32, "RPBE": 1.45}}, "top_above_the_free_molecule_eV": {"covered": {"rev-vdW-DF2": 2.92, "r²SCAN+rVV10": 2.79, "optB88-vdW": 2.81, "RPBE": 3.85, "range": "1.06 eV, 34% of their mean size (0.13 eV without RPBE)", "signs": "agree"}, "clean": {"rev-vdW-DF2": 0.9, "r²SCAN+rVV10": 0.87, "optB88-vdW": 0.95, "RPBE": 1.6}}, "top_above_the_products_eV": {"covered": {"rev-vdW-DF2": 3.45, "r²SCAN+rVV10": 3.31, "optB88-vdW": 3.6, "RPBE": 3.36, "range": "0.29 eV, 8% of their mean size (0.29 eV without RPBE)"}, "clean": {"rev-vdW-DF2": 2.41, "r²SCAN+rVV10": 2.55, "optB88-vdW": 2.49, "RPBE": 2.64}}, "reaction_energy_eV": {"covered": {"rev-vdW-DF2": 0.06, "r²SCAN+rVV10": 0.12, "optB88-vdW": -0.11, "RPBE": 0.45, "range": "0.56 eV, 303% of their mean size (0.23 eV without RPBE)", "signs": "differ"}, "clean": {"rev-vdW-DF2": -1.2, "r²SCAN+rVV10": -1.36, "optB88-vdW": -1.17, "RPBE": -1.19}}, "rise_of_the_top_from_the_clean_face_eV": {"rev-vdW-DF2": 2.03, "r²SCAN+rVV10": 1.92, "optB88-vdW": 1.86, "RPBE": 2.25, "range": "0.39 eV, 19% of their mean size (0.17 eV without RPBE)", "signs": "agree"}, "rates": {"about": "By transition-state theory, at kT/h over the highest in free energy of the top and the two sides, with no tunnelling, diffusion or count of equivalent paths. Where two fragments meet, a constant is per site, and is to be multiplied by both coverages. The adsorbate's atoms vibrate harmonically on a rigid slab, with imaginary modes and those under 50 cm⁻¹ raised to that, which understates the entropy of what is loosely bound. They leave out the layer's own vibrations and the entropy of its arrangements.", "°C": [200, 300, 400], "forward": {"rev-vdW-DF2_zero_point_change_to_the_top_eV": -0.04, "rev-vdW-DF2_prefactor_over_the_top_at_300_°C_per_s": "5.2e+11", "log10_rate_constant_per_s": {"rev-vdW-DF2": [-25.2, -18.7, -14.2], "r²SCAN+rVV10": [-24.3, -18.0, -13.6], "optB88-vdW": [-25.1, -18.6, -14.1], "RPBE": [-28.5, -21.4, -16.5], "range": [4.2, 3.4, 2.9], "range_without_RPBE": [0.9, 0.7, 0.6]}}, "backward": {"rev-vdW-DF2_zero_point_change_to_the_top_eV": -0.02, "rev-vdW-DF2_prefactor_over_the_top_at_300_°C_per_s": "9.9e+12", "log10_rate_constant_per_s": {"rev-vdW-DF2": [-23.6, -17.2, -12.6], "r²SCAN+rVV10": [-22.0, -15.9, -11.6], "optB88-vdW": [-25.2, -18.5, -13.8], "RPBE": [-22.6, -16.4, -12.0], "range": [3.2, 2.6, 2.2], "range_without_RPBE": [3.2, 2.6, 2.2]}}, "from_the_gas": {"about": "Of an ideal gas that is trapped at every collision, and then either leaves or takes this step, on 15 sites a nm². It assumes a free way to where the path begins, which may be a ready hole in the layer, so the real chance may be orders of magnitude lower.", "collisions_per_site_and_s_at_10_Pa": [12000.0, 11000.0, 10000.0], "log10_chance_per_collision_if_the_way_in_is_free": {"rev-vdW-DF2": [-35.4, -29.8, -25.9], "r²SCAN+rVV10": [-33.9, -28.6, -24.8], "optB88-vdW": [-34.2, -28.8, -25.0], "RPBE": [-45.3, -38.0, -32.8], "range": [11.4, 9.4, 8.0], "range_without_RPBE": [1.5, 1.2, 1.1]}}}, "in_rev-vdW-DF2": {"apart": {"SiH3CH3*": "H to 1 Si", "CH3*": "C to 1 Si", "SiH3*": "Si to 1 Si"}, "along_the_path": {"before": {"eV_against_the_top_on_the_structures_mesh": -1.34, "parting_C1–Si5_Å": 1.88, "bonded": "it lies clear of the slab"}, "top": {"eV_against_the_top_on_the_structures_mesh": 0.0, "parting_C1–Si5_Å": 2.52, "bonded": "C to 1 Si"}, "after": {"eV_against_the_top_on_the_structures_mesh": -1.06, "parting_C1–Si5_Å": 3.24, "bonded": "C to 1 Si; Si to 1 Si"}}, "at_the_top": {"bonds_to_the_slab_Å": {"C1–Si(s)": [1.92]}, "own_bonds_Å": {"C1–H2": 1.11, "C1–H3": 1.1, "C1–H4": 1.11, "Si5–H6": 1.48, "Si5–H7": 1.49, "Si5–H8": 1.49}, "bader_charge_e": -0.13, "bader_charges_e": {"C1": -0.7, "H2": 0.02, "H3": 0.07, "H4": 0.02, "Si5": 2.3, "H6": -0.61, "H7": -0.6, "H8": -0.63}, "work_function_eV": {"the_layer_alone": 5.9, "with_it": 5.12}, "wavenumbers_cm-1": "237i 73 112 157 215 296 313 373 435 566 734 784 850 910 959 1038 1293 1395 2151 2196 2211 2825 2948 3024", "to_the_nearest_spectators_Å": ["H2–O(l) 2.37", "H4–O(l) 2.65", "C1–O(l) 2.68"], "structure_Å": "C1 0.00 0.00 1.58; H2 0.88 0.63 1.35; H3 -0.49 0.39 2.49; H4 0.14 -1.10 1.70; Si5 2.27 -0.97 2.07; H6 2.06 -2.43 1.96; H7 3.58 -0.38 1.67; H8 1.92 -0.47 3.43; Si(s) -1.04 -0.04 -0.03; O(l) 0.52 2.90 0.78; O(l) -0.74 -2.70 -0.22; O(l) -2.50 -0.42 0.71"}}, "notes": ["SiH3CH3* is bound differently on the clean face (no bond to the slab), so the two faces' values are of unlike states.", "The two faces' tops are bound in unlike ways, so their difference includes a change of path."], "doubts": ["Some of these results are doubtful; see the notes after them."], "notes_on_the_results": {"doubts": ["SiH3CH3*, with the layer, moves an atom of the slab by about 1.69 Å, so it doesn't simply lie on the face as that was cut.", "CH3*, with the layer, moves an atom of the slab by about 1.69 Å, so it doesn't simply lie on the face as that was cut.", "SiH3*, with the layer, moves an atom of the slab by about 1.69 Å, so it doesn't simply lie on the face as that was cut.", "In rev-vdW-DF2 2 of 3 starts of SiH3* on the clean face didn't stay as they were. The lowest of those became SiH2* + H*, 0.44 eV below the given state, which may be short-lived.", "The top, with the layer, moves an atom of the slab by about 1.84 Å, so it doesn't simply lie on the face as that was cut."]}, "run_times": ["a search for a fragment's layers with the learned potential PET-MAD (113 atoms): 4,256 s on 16 vCPUs (AMD EPYC).", "anneals by molecular dynamics, and relaxations with a learned potential, and not DFT (100 atoms): 118 s on one shared H100.", "relaxations with a learned potential, and not DFT (100 atoms): 2 s on one shared H100.", "rev-vdW-DF2 relaxation of a slab in our DFT code, 3 runs (100 atoms): 112 to 178 s each on 16 vCPUs (AMD EPYC, Intel Xeon).", "rev-vdW-DF2 single point on a slab in our DFT code, with a search for lower electronic states, 4 runs (100 to 108 atoms): 39 to 702 s each on 16 vCPUs (AMD EPYC, Intel Xeon).", "a search for a fragment's poses with the learned potential PET-MAD (92 atoms): 195 s on 16 vCPUs (AMD EPYC).", "a search for a step's saddles with the learned potential PET-MAD, 2 runs (92 to 108 atoms): 1,506 to 5,498 s each on 16 vCPUs (AMD EPYC, Intel Xeon).", "a search for a fragment's poses among spectators with the learned potential PET-MAD (108 atoms): 1,019 s on 16 vCPUs (AMD EPYC).", "rev-vdW-DF2 search for a saddle and its ends in our DFT code, with the learned potential PET-MAD choosing the steps (108 atoms): 1,168 s on 16 vCPUs (Intel Xeon).", "r²SCAN+rVV10 single point on a slab in our DFT code, with a search for lower electronic states, 2 runs (100 to 108 atoms): 160 to 230 s each on 16 vCPUs (AMD EPYC, Intel Xeon).", "optB88-vdW single point on a slab in our DFT code, with a search for lower electronic states, 2 runs (100 to 108 atoms): 50 to 133 s each on 16 vCPUs (AMD EPYC, Intel Xeon).", "RPBE single point on a slab in our DFT code, with a search for lower electronic states, 2 runs (100 to 108 atoms): 66 to 95 s each on 16 vCPUs (Intel Xeon).", "rev-vdW-DF2 force constants of an adsorbate by finite differences in our DFT code, 2 runs (108 atoms): 390 to 960 s each on 16 vCPUs (AMD EPYC, Intel Xeon)."]}